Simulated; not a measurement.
{"formula": "Sn4SiS6", "space_group": "Cc", "property": "orbital make-up of the electronic states", "method": {"name": "r²SCAN+rVV10, with Löwdin's projections of the states", "program": "our DFT code", "known_error": "In our tests on 61 crystals, our DFT code and VASP agreed within 0.05 eV on a centre and 1 point on a share nine times in ten, but another choice of orbitals often changes a share by 10 to 60% of itself, and typically moves a centre by 0.1 eV, or by 0.3 for an early metal's d and 0.7 for a metal's p."}, "notes": ["Our DFT code projects the states on free atoms' orbitals, made orthogonal by Löwdin's method, and our own script averages over energy, so counts and shares are approximate.", "A shell's centre is the mean energy of the middle 80% of its filled states, over all its element's atoms, and its marks are the means around their 10% and 90% points. Its count includes its share of the bonds, so a formally empty shell has one too.", "Energies are from the valence-band top, and states are counted down to −17 eV. A shell may have gaps between its marks, so its centre is a mean and needn't be a level. Weight in a distant band can pull a mark far out, and the centre too.", "The shares of the highest filled and the lowest empty state are means over any states that are degenerate with them. Those within 0.3 eV can differ, since a flatter band nearby can outweigh that state.", "The rest of the states lies in shells that aren't named, such as most elements' outer s, or in no orbital, as between the atoms.", "These states are calculated without spin–orbit coupling, which would split Sn 5p.", "The remaining notes are on the crystal's structure and ground state.", "The gap in r²SCAN+rVV10 is typically 20 to 30% too narrow, by our tests."], "values": {"filled_shells": {"Sn 5s": {"electrons_per_atom": 1.8, "centre_eV": -5.46, "lower_mark_eV": -9.3, "upper_mark_eV": -0.7}, "Sn 5p": {"electrons_per_atom": 1.7, "centre_eV": null, "lower_mark_eV": null, "upper_mark_eV": -1.0}, "Si 3p": {"electrons_per_atom": 2.2, "centre_eV": null, "lower_mark_eV": null, "upper_mark_eV": -3.5}, "S 3p": {"electrons_per_atom": 4.6, "centre_eV": -3.1, "lower_mark_eV": -6.5, "upper_mark_eV": -1.0}}, "shares_within_0.3_eV_of_the_valence_band_top_percent": {"S 3p": 59, "Sn 5s": 23, "Sn 5p": 14, "the rest": 3}, "shares_within_0.3_eV_of_the_conduction_band_bottom_percent": {"Sn 5p": 66, "S 3p": 13, "Sn 5s": 3, "Si 3p": 2, "the rest": 16}, "shares_of_the_highest_filled_state_percent": {"S 3p": 56, "Sn 5s": 24, "Sn 5p": 16, "the rest": 3}, "shares_of_the_lowest_empty_state_percent": {"Sn 5p": 64, "S 3p": 13, "Si 3p": 2, "Sn 5s": 2, "the rest": 19}}, "structure": {"cell": {"a": 16.271, "b": 6.845, "c": 13.468, "beta": 126.44}, "sites": [["Sn", "4a", 0, 0.0415, 0], ["Sn", "4a", 0.0293, 0.3995, 0.2979], ["Sn", "4a", 0.1812, 0.1904, 0.805], ["Sn", "4a", 0.3225, 0.3161, 0.1938], ["Si", "4a", 0.2707, 0.2071, 0.5916], ["S", "4a", 0.0298, 0.2198, 0.8472], ["S", "4a", 0.1155, 0.2639, 0.5243], ["S", "4a", 0.1439, 0.1491, 0.2154], ["S", "4a", 0.3116, 0.4455, 0.5319], ["S", "4a", 0.3057, 0.0549, 0.0352], ["S", "4a", 0.3605, 0.1771, 0.7861]], "relaxed_in": "r²SCAN+rVV10", "starting_structure": "a calculated one from the Alexandria database"}, "ground_state": {"method": "r²SCAN+rVV10", "program": "our DFT code", "energy_above_hull_meV_per_atom": 105, "magnetic_order": "none"}, "notes_on_the_results": {"notes": ["Part of Sn 5p lies far down, among the s bands, which pull its lower mark down to −12.3 eV, and can pull its centre too, which comes out at −3.99 eV, so neither is given as a value.", "Part of Si 3p lies far down, among the s bands, which pull its lower mark down to −13.7 eV, and can pull its centre too, which comes out at −7.70 eV, so neither is given as a value."]}, "run_times": {"this_property": ["Our DFT code, r²SCAN+rVV10 single point with density of states (22 atoms, 4×4×4 k-mesh, 9×9×9 k-mesh for the density of states): 2.9 min on 16 vCPUs (AMD EPYC)."]}}